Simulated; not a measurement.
{"formula": "Ag4InF7", "space_group": "P-1", "property": "spin–orbit splittings at the band edges", "method": {"name": "r²SCAN with spin–orbit coupling", "program": "dft", "known_error": "In our tests on 11 semiconductors with no atom heavier than tellurium, r²SCAN's split-off energies were typically 5% under the measured ones (in Carrier and Wei, arXiv:cond-mat/0403409), while its gaps are usually too narrow, and its spin splittings have had only one test against measurement (Sakano et al., arXiv:1205.3005)."}, "notes": ["The bands, and so the gap, were made self-consistent with spin–orbit coupling, with no atom moved.", "The crystal has an inversion, which with time reversal keeps every level twofold, so no band's spins are split.", "Coordinates of k are in the reciprocal axes of the conventional cell.", "The remaining notes are on the crystal's structure and ground state.", "r²SCAN puts Cu's and Ag's filled d levels too high, so such a compound's gap is typically 1 to 2 eV too narrow, and can close."], "caution": "The crystal's structure or ground state is in some doubt; see the notes after the results.", "values": {"r²SCAN_gap_without_the_coupling_eV": 0.7, "r²SCAN_gap_with_the_coupling_eV": 0.67, "valence_top_at": "near k = (−0.04, 0.17, 0.21)", "conduction_bottom_at": "Γ", "valence_spin_splitting_meV": 0, "valence_spin_splitting_coefficient_α_eV_Å": 0, "conduction_spin_splitting_meV": 0, "conduction_spin_splitting_coefficient_α_eV_Å": 0}, "structure": {"cell": {"a": 4.141, "b": 5.452, "c": 8.52, "alpha": 90.06, "beta": 97.98, "gamma": 114.43}, "sites": [["Ag", "2i", 0.3044, 0.6512, 0.7035], ["Ag", "2i", 0.52, 0.1956, 0.6236], ["In", "1a", 0, 0, 0], ["F", "1d", 0.5, 0, 0], ["F", "2i", -0.0067, 0.8282, 0.2185], ["F", "2i", 0.2355, 0.3676, 0.1292], ["F", "2i", -0.125, 0.702, 0.5402]], "relaxed_in": "r²SCAN", "starting_structure": "a calculated one from the Alexandria database"}, "ground_state": {"method": "r²SCAN", "program": "dft", "energy_above_hull_meV_per_atom": 48, "magnetic_order": "none"}, "notes_on_the_results": {"notes": ["Without the coupling, neither edge is a threefold level that lies clear of the other bands, so no split-off energy is given.", "The remaining notes are on the crystal's structure and ground state.", "The crystal's relaxation moved far from the starting structure."]}, "run_times": {"this_property": ["r²SCAN+SOC single point with band energies (12 atoms, 100 k-points, with a search for the band edges over many further k-points): 18 s on 16 vCPUs (AMD EPYC)."]}}